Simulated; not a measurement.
{"pair": "As–Sn", "atomic_numbers": [33, 50], "series": ["Short-range repulsion between As and another atom", "Short-range repulsion between Sn and another atom"], "about": "The energy of two neutral atoms as they're pushed together, over that of the separate atoms in the same method. It sets how an ion scatters and slows in plasma etching, sputtering and implantation. Each value is that of the lowest electronic state found with the nuclei at rest. A real collision can be too fast to stay in that state, and can eject electrons, and in a solid the neighbours change the last few eV.", "method": "All-electron calculations in PySCF, spin-unrestricted, with scalar relativity (spin-free X2C), Gaussian nuclei, density fitting and no spin–orbit coupling. The basis is Dyall's uncontracted all-electron triple-zeta one, to which we added even-tempered diffuse functions, and d and f functions in its gaps. It has no counterpoise correction. Of the functionals, r²SCAN is the main one, and only ωB97M-V has a term for dispersion.", "search": "At each distance r²SCAN searched the spins and the numbers of filled σ, π, δ and φ orbitals, in the like double-zeta basis, with real orbitals and the symmetry C2v. It moved one electron at a time, tried the neighbouring distances' configurations and orbitals, and tried opposite spins on the two atoms. The other methods ranked up to twelve of its configurations within 2 eV of its lowest, in that basis. Its own lowest few and each of theirs were then run in the triple-zeta basis, where each method gives its lowest. They all start from r²SCAN's orbitals, so they can miss a state that it puts higher or lacks, as where Hartree–Fock would part the two spins further, or slide into another of the same symmetry. No solution's stability was tested, so one may be a saddle point, and too high. For each free atom, up to eight within 2 eV were run in every method. A d-block atom was also run from every high-spin filling of its s and d orbitals, and of their hybrids. Under about 100 eV, Hartree–Fock then made a like search of its own for the pair, and gives the lower of its two results. MP2 and CCSD(T) weren't run on that search's states.", "correlated_methods": "CCSD(T) is unrestricted MP2 in the triple-zeta basis, plus the difference between CCSD(T) and MP2 in the double-zeta one, without its highest empty orbitals. For the pair it's the lowest over the configurations that are lowest in r²SCAN, ωB97M-V or MP2. A run with an amplitude over 0.6 has broken down, and isn't counted, for the pair or for an atom. CCSD(T) also needs the same Hartree–Fock determinant in both bases. So under 100 eV it isn't given where a jump in the difference between their MP2 correlation energies suggests otherwise, as at about 0.2% of points. MP2 and CCSD(T) correlate the outer 29 of the 83 electrons, and are given only at distances where a gap still lies between those and the rest. In MP2 tests of four heavy pairs that freeze shallow shells, that raised the repulsion by up to 4% at 20 to 110 eV, and by up to 16% at a few eV.", "formulas": "ZBL, Kr–C and Molière aren't calculations of this pair. They're the general screened Coulomb formulas that simulators of sputtering and implantation use, with the last two on Firsov's screening length, as in SDTrimSP's manual (Mutzke et al., report IPP 2019-02).", "numerical_checks": "A sample of 89 pairs was searched again, about twice as widely. Atoms with open d shells are the hardest to search, and there is one such atom in 39 of those pairs, and two in 14. Of the sample's 1845 distances, the second search was over 0.05 eV lower at 5 (at worst by 0.08 eV, for Mg–La at 2.2 Å, or 4% of its energy of 2.11 eV), and the first at 4 (at worst by 0.12 eV, for Br–Zr at 2 Å, or 7.1% of its energy of -1.67 eV). At 24 test geometries of 12 pairs, a much finer grid, exact integrals on the same density, and dropping fewer nearly dependent functions each moved r²SCAN's repulsion by at most 0.004 eV, and at most 0.7%.", "lab_check": "This sort of pair hasn't been checked against measurements, which we have only for pairs of noble gases. Pairs of noble gases missed our check against 26 curves of 14 pairs, which were fitted to the scattering of fast beams between 1954 and 1974, and mostly come from one review (Leonas, Sov. Phys. Usp. 15, 266 (1973)). At the middles of those curves, from 0.4 to 78 eV, r²SCAN's closest approach is off by a mean 5.4% (the mark was 5%, the signed mean is +3.7% and the worst 13%), CCSD(T)'s by 5.4% and the ZBL formula's by 9.7%. In its changes between pairs, of a mean 0.61 Å, r²SCAN is off by 21% (the mark was a third), with the right sign in 219 of the 222 over 0.1 Å.", "free_atoms_in_r²SCAN": {"As": {"spin": 3, "highest_filled_level_eV": -6.31}, "Sn": {"spin": 2, "highest_filled_level_eV": -4.41}}, "energies_eV": [{"distance_Å": 0.3, "r²SCAN": 9942.0, "LDA": 9915.9, "PBE0": 9935.8, "ωB97M-V": 9941.5, "Hartree–Fock": 9955.0, "ZBL": 10206.9, "Kr–C": 9759.5, "Molière": 10328.4}, {"distance_Å": 0.35, "r²SCAN": 6710.2, "LDA": 6688.3, "PBE0": 6705.6, "ωB97M-V": 6710.5, "Hartree–Fock": 6723.4, "ZBL": 6845.4, "Kr–C": 6542.0, "Molière": 7238.5}, {"distance_Å": 0.4, "r²SCAN": 4747.4, "LDA": 4730.0, "PBE0": 4744.7, "ωB97M-V": 4748.6, "Hartree–Fock": 4761.4, "ZBL": 4751.2, "Kr–C": 4527.3, "Molière": 5232.3}, {"distance_Å": 0.45, "r²SCAN": 3350.7, "LDA": 3337.6, "PBE0": 3348.4, "ωB97M-V": 3351.7, "Hartree–Fock": 3359.0, "ZBL": 3389.5, "Kr–C": 3214.8, "Molière": 3866.5}, {"distance_Å": 0.5, "r²SCAN": 2399.1, "LDA": 2387.9, "PBE0": 2397.2, "ωB97M-V": 2399.8, "Hartree–Fock": 2405.6, "ZBL": 2472.8, "Kr–C": 2332.0, "Molière": 2903.9}, {"distance_Å": 0.6, "r²SCAN": 1335.7, "LDA": 1327.5, "PBE0": 1335.0, "ωB97M-V": 1336.9, "Hartree–Fock": 1342.4, "ZBL": 1386.7, "Kr–C": 1291.8, "Molière": 1695.2}, {"distance_Å": 0.7, "r²SCAN": 799.9, "LDA": 792.8, "PBE0": 799.5, "ωB97M-V": 801.0, "Hartree–Fock": 807.8, "ZBL": 819.6, "Kr–C": 754.3, "Molière": 1021.3}, {"distance_Å": 0.8, "r²SCAN": 489.8, "LDA": 484.2, "PBE0": 489.7, "ωB97M-V": 490.9, "Hartree–Fock": 496.8, "MP2": 492.0, "CCSD(T)": 493.0, "ZBL": 503.6, "Kr–C": 457.9, "Molière": 628.9}, {"distance_Å": 0.9, "r²SCAN": 298.5, "LDA": 294.1, "PBE0": 298.5, "ωB97M-V": 299.4, "Hartree–Fock": 304.0, "MP2": 299.0, "CCSD(T)": 300.0, "ZBL": 319.1, "Kr–C": 286.1, "Molière": 393.6}, {"distance_Å": 1.0, "r²SCAN": 183.4, "LDA": 179.9, "PBE0": 183.5, "ωB97M-V": 184.2, "Hartree–Fock": 187.7, "MP2": 183.2, "CCSD(T)": 184.1, "ZBL": 207.3, "Kr–C": 182.6, "Molière": 249.4}, {"distance_Å": 1.1, "r²SCAN": 114.9, "LDA": 112.0, "PBE0": 115.1, "ωB97M-V": 115.5, "Hartree–Fock": 118.6, "MP2": 114.4, "CCSD(T)": 115.2, "ZBL": 137.7, "Kr–C": 118.5, "Molière": 159.7}, {"distance_Å": 1.2, "r²SCAN": 73.22, "LDA": 70.75, "PBE0": 73.45, "ωB97M-V": 73.76, "Hartree–Fock": 76.75, "MP2": 72.76, "CCSD(T)": 73.47, "ZBL": 93.21, "Kr–C": 77.82, "Molière": 103.1}, {"distance_Å": 1.3, "r²SCAN": 47.08, "LDA": 44.87, "PBE0": 47.31, "ωB97M-V": 47.54, "Hartree–Fock": 50.49, "MP2": 46.67, "CCSD(T)": 47.33, "ZBL": 64.24, "Kr–C": 51.62, "Molière": 67.01}, {"distance_Å": 1.4, "r²SCAN": 30.12, "LDA": 28.11, "PBE0": 30.34, "ωB97M-V": 30.52, "Hartree–Fock": 33.45, "MP2": 29.79, "CCSD(T)": 30.39, "ZBL": 44.99, "Kr–C": 34.51, "Molière": 43.82}, {"distance_Å": 1.5, "r²SCAN": 18.84, "LDA": 16.99, "PBE0": 19.04, "ωB97M-V": 19.18, "Hartree–Fock": 22.08, "MP2": 18.58, "CCSD(T)": 19.13, "ZBL": 31.98, "Kr–C": 23.22, "Molière": 28.8}, {"distance_Å": 1.6, "r²SCAN": 11.21, "LDA": 9.522, "PBE0": 11.4, "ωB97M-V": 11.53, "Hartree–Fock": 14.35, "MP2": 11.04, "CCSD(T)": 11.52, "ZBL": 23.04, "Kr–C": 15.7, "Molière": 19.01}, {"distance_Å": 1.8, "r²SCAN": 2.605, "LDA": 1.17, "PBE0": 2.783, "ωB97M-V": 2.902, "Hartree–Fock": 5.546, "MP2": 2.566, "CCSD(T)": 2.906, "ZBL": 12.39, "Kr–C": 7.276, "Molière": 8.381}, {"distance_Å": 2.0, "r²SCAN": -1.074, "LDA": -2.329, "PBE0": -0.898, "ωB97M-V": -0.755, "Hartree–Fock": 1.729, "MP2": -0.997, "CCSD(T)": -0.794, "ZBL": 6.926, "Kr–C": 3.416, "Molière": 3.741}, {"distance_Å": 2.2, "r²SCAN": -2.328, "LDA": -3.478, "PBE0": -2.151, "ωB97M-V": -2.057, "Hartree–Fock": 0.055, "MP2": -2.191, "CCSD(T)": -2.094, "ZBL": 3.995, "Kr–C": 1.621, "Molière": 1.686}], "closest_approach": {"about": "The turning point of a head-on collision with that energy in the centre-of-mass frame, by interpolating each method's energies.", "values": [{"energy_eV": 1, "distance_Å": {"r²SCAN": 1.866, "LDA": 1.807, "PBE0": 1.874, "ωB97M-V": 1.881, "Hartree–Fock": 2.052, "MP2": 1.866, "CCSD(T)": 1.88, "ZBL": 2.741, "Kr–C": 2.331, "Molière": 2.332}, "formulas'_errors_in_%_of_r²SCAN's_distance": {"ZBL": 46.9, "Kr–C": 24.9, "Molière": 25.0}, "of_the_methods_but_Hartree–Fock": {"spread_in_%_of_r²SCAN's_distance": 4.0, "against_ZBL": "all stop the atoms closer together"}}, {"energy_eV": 3, "distance_Å": {"r²SCAN": 1.786, "LDA": 1.739, "PBE0": 1.792, "ωB97M-V": 1.796, "Hartree–Fock": 1.92, "MP2": 1.784, "CCSD(T)": 1.797, "ZBL": 2.308, "Kr–C": 2.035, "Molière": 2.055}, "formulas'_errors_in_%_of_r²SCAN's_distance": {"ZBL": 29.2, "Kr–C": 13.9, "Molière": 15.1}, "of_the_methods_but_Hartree–Fock": {"spread_in_%_of_r²SCAN's_distance": 3.2, "against_ZBL": "all stop the atoms closer together"}}, {"energy_eV": 10, "distance_Å": {"r²SCAN": 1.62, "LDA": 1.592, "PBE0": 1.623, "ωB97M-V": 1.625, "Hartree–Fock": 1.679, "MP2": 1.617, "CCSD(T)": 1.625, "ZBL": 1.872, "Kr–C": 1.717, "Molière": 1.757}, "formulas'_errors_in_%_of_r²SCAN's_distance": {"ZBL": 15.6, "Kr–C": 6.0, "Molière": 8.4}, "of_the_methods_but_Hartree–Fock": {"spread_in_%_of_r²SCAN's_distance": 2.0, "against_ZBL": "all stop the atoms closer together"}}, {"energy_eV": 30, "distance_Å": {"r²SCAN": 1.401, "LDA": 1.386, "PBE0": 1.402, "ωB97M-V": 1.404, "Hartree–Fock": 1.426, "MP2": 1.398, "CCSD(T)": 1.403, "ZBL": 1.519, "Kr–C": 1.435, "Molière": 1.49}, "formulas'_errors_in_%_of_r²SCAN's_distance": {"ZBL": 8.4, "Kr–C": 2.4, "Molière": 6.4}, "of_the_methods_but_Hartree–Fock": {"spread_in_%_of_r²SCAN's_distance": 1.2, "against_ZBL": "all stop the atoms closer together"}}, {"energy_eV": 100, "distance_Å": {"r²SCAN": 1.13, "LDA": 1.124, "PBE0": 1.131, "ωB97M-V": 1.132, "Hartree–Fock": 1.139, "MP2": 1.129, "CCSD(T)": 1.131, "ZBL": 1.182, "Kr–C": 1.14, "Molière": 1.207}, "formulas'_errors_in_%_of_r²SCAN's_distance": {"ZBL": 4.5, "Kr–C": 0.8, "Molière": 6.8}, "of_the_methods_but_Hartree–Fock": {"spread_in_%_of_r²SCAN's_distance": 0.6, "against_ZBL": "all stop the atoms closer together"}}, {"energy_eV": 300, "distance_Å": {"r²SCAN": 0.899, "LDA": 0.896, "PBE0": 0.899, "ωB97M-V": 0.9, "Hartree–Fock": 0.903, "MP2": 0.899, "CCSD(T)": 0.9, "ZBL": 0.914, "Kr–C": 0.89, "Molière": 0.959}, "formulas'_errors_in_%_of_r²SCAN's_distance": {"ZBL": 1.7, "Kr–C": -1.0, "Molière": 6.7}, "of_the_methods_but_Hartree–Fock": {"spread_in_%_of_r²SCAN's_distance": 0.4, "against_ZBL": "all stop the atoms closer together"}}, {"energy_eV": 1000, "distance_Å": {"r²SCAN": 0.655, "LDA": 0.654, "PBE0": 0.655, "ωB97M-V": 0.656, "Hartree–Fock": 0.657, "ZBL": 0.661, "Kr–C": 0.647, "Molière": 0.704}, "formulas'_errors_in_%_of_r²SCAN's_distance": {"ZBL": 0.9, "Kr–C": -1.4, "Molière": 7.4}, "of_the_methods_but_Hartree–Fock": {"spread_in_%_of_r²SCAN's_distance": 0.3, "against_ZBL": "all stop the atoms closer together"}}, {"energy_eV": 3000, "distance_Å": {"r²SCAN": 0.4662, "LDA": 0.4656, "PBE0": 0.4661, "ωB97M-V": 0.4663, "Hartree–Fock": 0.4666, "ZBL": 0.469, "Kr–C": 0.4605, "Molière": 0.4942}, "formulas'_errors_in_%_of_r²SCAN's_distance": {"ZBL": 0.6, "Kr–C": -1.2, "Molière": 6.0}, "of_the_methods_but_Hartree–Fock": {"spread_in_%_of_r²SCAN's_distance": 0.1, "against_ZBL": "all stop the atoms closer together"}}]}, "momentum_transfer_cross_section": {"about": "The classical scattering integral of 1 − cos θ over the impact area, at that energy in the centre-of-mass frame, by our own quadrature. A calculated curve counts only where it's positive, so the pair's attraction is left out. The nuclear stopping is the energy that the moving atom loses to one at rest, integrated over the impact area, and so is that area times half its loss in a head-on collision. It's for the elements' mean masses, and leaves out electronic stopping.", "values": [{"energy_eV": 100, "area_Å²": {"r²SCAN": 4.63, "LDA": 4.58, "PBE0": 4.64, "ωB97M-V": 4.64, "Hartree–Fock": 4.7, "MP2": 4.62, "CCSD(T)": 4.64, "ZBL": 5.1, "Kr–C": 4.7, "Molière": 5.2}, "formulas'_errors_in_%_of_r²SCAN's_area": {"ZBL": 10.0, "Kr–C": 1.5, "Molière": 12.2}, "nuclear_stopping": {"As on Sn": {"energy_in_the_laboratory_eV": 163, "eV_Å²": {"r²SCAN": 359.0, "ZBL": 395.0}}, "Sn on As": {"energy_in_the_laboratory_eV": 258, "eV_Å²": {"r²SCAN": 568.0, "ZBL": 625.0}}}}, {"energy_eV": 300, "area_Å²": {"r²SCAN": 2.98, "LDA": 2.96, "PBE0": 2.98, "ωB97M-V": 2.98, "Hartree–Fock": 3.0, "MP2": 2.98, "CCSD(T)": 2.98, "ZBL": 3.12, "Kr–C": 2.95, "Molière": 3.38}, "formulas'_errors_in_%_of_r²SCAN's_area": {"ZBL": 4.8, "Kr–C": -0.9, "Molière": 13.6}, "nuclear_stopping": {"As on Sn": {"energy_in_the_laboratory_eV": 489, "eV_Å²": {"r²SCAN": 691.0, "ZBL": 725.0}}, "Sn on As": {"energy_in_the_laboratory_eV": 775, "eV_Å²": {"r²SCAN": 1100.0, "ZBL": 1150.0}}}}, {"energy_eV": 1000, "area_Å²": {"r²SCAN": 1.68, "LDA": 1.67, "PBE0": 1.68, "ωB97M-V": 1.68, "Hartree–Fock": 1.68, "ZBL": 1.69, "Kr–C": 1.62, "Molière": 1.91}, "formulas'_errors_in_%_of_r²SCAN's_area": {"ZBL": 1.1, "Kr–C": -3.5, "Molière": 14.2}, "nuclear_stopping": {"As on Sn": {"energy_in_the_laboratory_eV": 1631, "eV_Å²": {"r²SCAN": 1300.0, "ZBL": 1310.0}}, "Sn on As": {"energy_in_the_laboratory_eV": 2584, "eV_Å²": {"r²SCAN": 2060.0, "ZBL": 2080.0}}}}, {"energy_eV": 3000, "area_Å²": {"r²SCAN": 0.874, "LDA": 0.872, "PBE0": 0.874, "ωB97M-V": 0.874, "Hartree–Fock": 0.876, "ZBL": 0.889, "Kr–C": 0.855, "Molière": 1.01}, "formulas'_errors_in_%_of_r²SCAN's_area": {"ZBL": 1.7, "Kr–C": -2.2, "Molière": 15.0}, "nuclear_stopping": {"As on Sn": {"energy_in_the_laboratory_eV": 4893, "eV_Å²": {"r²SCAN": 2030.0, "ZBL": 2060.0}}, "Sn on As": {"energy_in_the_laboratory_eV": 7753, "eV_Å²": {"r²SCAN": 3220.0, "ZBL": 3270.0}}}}]}, "electronic_states": {"about": "In r²SCAN. The screening is the energy as a share of the bare nuclei's repulsion. The spin is the excess of electrons with one spin over those with the other, or 2S. Where S² is well over S(S + 1), the determinant mixes several spin states, and its spin needn't be the true ground state's. Other methods' spins are given where their lowest configuration's differs. A dipole is positive if the second atom's end is. The next configuration's energy is over the lowest's, and is given only where one that was run lies within 1 eV. It has to differ in its numbers of σ, π, δ or φ electrons, or of doubly filled orbitals.", "values": [{"distance_Å": 0.3, "screening": 0.126, "electrons": "31 σ, 36 π, 12 δ, 4 φ", "spin": 1, "S²": 0.75, "highest_filled_level_eV": -2.23, "dipole_D": 0.38, "next_configuration_eV": 0.55, "starts_tried": 10}, {"distance_Å": 0.35, "screening": 0.0988, "electrons": "31 σ, 36 π, 12 δ, 4 φ", "spin": 1, "S²": 0.75, "highest_filled_level_eV": -2.25, "dipole_D": -1.39, "starts_tried": 20}, {"distance_Å": 0.4, "screening": 0.0799, "electrons": "32 σ, 36 π, 13 δ, 2 φ", "spin": 1, "S²": 1.75, "highest_filled_level_eV": -1.2, "dipole_D": -1.02, "spin_in_other_methods": {"LDA": 3, "PBE0": 3, "ωB97M-V": 3, "Hartree–Fock": 3}, "next_configuration_eV": 0.85, "starts_tried": 27}, {"distance_Å": 0.45, "screening": 0.0635, "electrons": "33 σ, 36 π, 13 δ, 1 φ", "spin": 3, "S²": 3.75, "highest_filled_level_eV": -2.3, "dipole_D": -1.88, "starts_tried": 31}, {"distance_Å": 0.5, "screening": 0.0505, "electrons": "33 σ, 36 π, 14 δ", "spin": 3, "S²": 3.75, "highest_filled_level_eV": -2.42, "dipole_D": -1.4, "spin_in_other_methods": {"LDA": 1, "PBE0": 1, "ωB97M-V": 1}, "next_configuration_eV": 0.02, "starts_tried": 22}, {"distance_Å": 0.6, "screening": 0.0337, "electrons": "34 σ, 36 π, 13 δ", "spin": 3, "S²": 3.75, "highest_filled_level_eV": -2.58, "dipole_D": 0.93, "spin_in_other_methods": {"LDA": 1, "ωB97M-V": 1}, "next_configuration_eV": 0.41, "starts_tried": 21}, {"distance_Å": 0.7, "screening": 0.0236, "electrons": "35 σ, 36 π, 12 δ", "spin": 1, "S²": 0.76, "highest_filled_level_eV": -2.36, "dipole_D": -0.67, "starts_tried": 15}, {"distance_Å": 0.8, "screening": 0.0165, "electrons": "35 σ, 36 π, 12 δ", "spin": 1, "S²": 0.75, "highest_filled_level_eV": -2.13, "dipole_D": -0.73, "starts_tried": 10}, {"distance_Å": 0.9, "screening": 0.0113, "electrons": "35 σ, 36 π, 12 δ", "spin": 1, "S²": 0.75, "highest_filled_level_eV": -2.36, "dipole_D": -0.4, "starts_tried": 8}, {"distance_Å": 1.0, "screening": 0.00772, "electrons": "35 σ, 36 π, 12 δ", "spin": 1, "S²": 0.75, "highest_filled_level_eV": -2.79, "dipole_D": -0.15, "starts_tried": 6}, {"distance_Å": 1.1, "screening": 0.00532, "electrons": "35 σ, 36 π, 12 δ", "spin": 1, "S²": 0.75, "highest_filled_level_eV": -3.28, "dipole_D": 0.03, "starts_tried": 6}, {"distance_Å": 1.2, "screening": 0.0037, "electrons": "35 σ, 36 π, 12 δ", "spin": 1, "S²": 0.75, "highest_filled_level_eV": -3.75, "dipole_D": 0.19, "starts_tried": 8}, {"distance_Å": 1.3, "screening": 0.00258, "electrons": "35 σ, 36 π, 12 δ", "spin": 1, "S²": 0.76, "highest_filled_level_eV": -4.21, "dipole_D": 0.36, "starts_tried": 8}, {"distance_Å": 1.4, "screening": 0.00177, "electrons": "35 σ, 36 π, 12 δ", "spin": 1, "S²": 0.76, "highest_filled_level_eV": -4.64, "dipole_D": 0.54, "starts_tried": 8}, {"distance_Å": 1.5, "screening": 0.00119, "electrons": "35 σ, 36 π, 12 δ", "spin": 1, "S²": 0.76, "highest_filled_level_eV": -5.04, "dipole_D": 0.74, "starts_tried": 10}, {"distance_Å": 1.6, "screening": 0.000755, "electrons": "35 σ, 36 π, 12 δ", "spin": 1, "S²": 0.76, "highest_filled_level_eV": -5.4, "dipole_D": 0.93, "starts_tried": 10}, {"distance_Å": 1.8, "screening": 0.000197, "electrons": "35 σ, 36 π, 12 δ", "spin": 1, "S²": 0.76, "highest_filled_level_eV": -5.99, "dipole_D": 1.3, "starts_tried": 8}, {"distance_Å": 2.0, "screening": -9.04e-05, "electrons": "35 σ, 36 π, 12 δ", "spin": 1, "S²": 0.76, "highest_filled_level_eV": -6.1, "dipole_D": 1.63, "next_configuration_eV": 0.77, "starts_tried": 12}, {"distance_Å": 2.2, "screening": -0.000216, "electrons": "35 σ, 36 π, 12 δ", "spin": 1, "S²": 0.76, "highest_filled_level_eV": -5.75, "dipole_D": 1.95, "next_configuration_eV": 0.14, "starts_tried": 24}]}, "convergence_with_the_basis": [{"distance_Å": 0.45, "r²SCAN_eV": {"double_zeta": 3385.0, "triple_zeta": 3350.7, "quadruple_zeta": 3344.2}, "triple_over_quadruple_in_%": 0.2}, {"distance_Å": 0.9, "r²SCAN_eV": {"double_zeta": 301.0, "triple_zeta": 298.5, "quadruple_zeta": 297.7}, "triple_over_quadruple_in_%": 0.3}, {"distance_Å": 1.4, "r²SCAN_eV": {"double_zeta": 30.36, "triple_zeta": 30.12, "quadruple_zeta": 29.99}, "triple_over_quadruple_in_%": 0.4}, {"distance_Å": 1.8, "r²SCAN_eV": {"double_zeta": 2.653, "triple_zeta": 2.605, "quadruple_zeta": 2.57}, "triple_over_quadruple_in_%": 1.4}], "against_VASP": {"about": "How close VASP's PAW files can come. These are other runs than those above: r²SCAN without spin and with Fermi smearing of 0.3 eV, for the pair and its atoms, so that both codes treat spin and occupations alike. The values are free energies. VASP had its PBE-made files, a cubic box of 11 Å and the stated cutoff. Its error is against PySCF with all electrons, and includes those of its frozen cores, its overlapping spheres, its cutoff and its box, and that of PySCF's basis. The box's reached 3.5% in tests with Cs, at 3 eV. VASP's error is given as a percentage only where the all-electron repulsion is over 3 eV. A null is a run that didn't converge or finish, as VASP's may not where its spheres overlap far.", "values": [{"distance_Å": 1.0, "all_electrons_eV": 182.4, "VASP_eV": {"As and Sn at 400 eV": 110.3, "As_d and Sn_d at 400 eV": 138.1, "As_sv_GW and Sn_sv_GW at 900 eV": 175.2}, "error_in_%": {"As and Sn at 400 eV": -39.5, "As_d and Sn_d at 400 eV": -24.3, "As_sv_GW and Sn_sv_GW at 900 eV": -3.9}}, {"distance_Å": 1.1, "all_electrons_eV": 113.8, "VASP_eV": {"As and Sn at 400 eV": 83.33, "As_d and Sn_d at 400 eV": 87.46, "As_sv_GW and Sn_sv_GW at 900 eV": 107.9}, "error_in_%": {"As and Sn at 400 eV": -26.8, "As_d and Sn_d at 400 eV": -23.2, "As_sv_GW and Sn_sv_GW at 900 eV": -5.3}}, {"distance_Å": 1.2, "all_electrons_eV": 72.2, "VASP_eV": {"As and Sn at 400 eV": 61.48, "As_d and Sn_d at 400 eV": 58.07, "As_sv_GW and Sn_sv_GW at 900 eV": 69.55}, "error_in_%": {"As and Sn at 400 eV": -14.8, "As_d and Sn_d at 400 eV": -19.6, "As_sv_GW and Sn_sv_GW at 900 eV": -3.7}}, {"distance_Å": 1.3, "all_electrons_eV": 46.06, "VASP_eV": {"As and Sn at 400 eV": 43.9, "As_d and Sn_d at 400 eV": 39.65, "As_sv_GW and Sn_sv_GW at 900 eV": 45.3}, "error_in_%": {"As and Sn at 400 eV": -4.7, "As_d and Sn_d at 400 eV": -13.9, "As_sv_GW and Sn_sv_GW at 900 eV": -1.7}}, {"distance_Å": 1.4, "all_electrons_eV": 29.11, "VASP_eV": {"As and Sn at 400 eV": 29.96, "As_d and Sn_d at 400 eV": 26.9, "As_sv_GW and Sn_sv_GW at 900 eV": 28.94}, "error_in_%": {"As and Sn at 400 eV": 2.9, "As_d and Sn_d at 400 eV": -7.6, "As_sv_GW and Sn_sv_GW at 900 eV": -0.6}}, {"distance_Å": 1.5, "all_electrons_eV": 17.82, "VASP_eV": {"As and Sn at 400 eV": 19.2, "As_d and Sn_d at 400 eV": 17.53, "As_sv_GW and Sn_sv_GW at 900 eV": 17.77}, "error_in_%": {"As and Sn at 400 eV": 7.7, "As_d and Sn_d at 400 eV": -1.7, "As_sv_GW and Sn_sv_GW at 900 eV": -0.3}}, {"distance_Å": 1.6, "all_electrons_eV": 10.21, "VASP_eV": {"As and Sn at 400 eV": 11.23, "As_d and Sn_d at 400 eV": 10.55, "As_sv_GW and Sn_sv_GW at 900 eV": 10.17}, "error_in_%": {"As and Sn at 400 eV": 10.0, "As_d and Sn_d at 400 eV": 3.4, "As_sv_GW and Sn_sv_GW at 900 eV": -0.4}}, {"distance_Å": 1.8, "all_electrons_eV": 1.592, "VASP_eV": {"As and Sn at 400 eV": 1.819, "As_d and Sn_d at 400 eV": 1.841, "As_sv_GW and Sn_sv_GW at 900 eV": 1.566}}, {"distance_Å": 2.0, "all_electrons_eV": -2.195, "VASP_eV": {"As and Sn at 400 eV": -2.19, "As_d and Sn_d at 400 eV": -2.176, "As_sv_GW and Sn_sv_GW at 900 eV": -2.205}}, {"distance_Å": 2.2, "all_electrons_eV": -3.69, "VASP_eV": {"As and Sn at 400 eV": -3.704, "As_d and Sn_d at 400 eV": -3.696, "As_sv_GW and Sn_sv_GW at 900 eV": -3.694}}]}, "run_times": ["a free atom's levels in PySCF, in r²SCAN and then Hartree–Fock, to choose its frozen core, 2 runs (1 atoms): 3 to 9 s each on 16 vCPUs (AMD EPYC, Intel Xeon).", "all-electron runs of a free atom in PySCF: a search of its configurations in r²SCAN, and then LDA, PBE0, ωB97M-V, Hartree–Fock, MP2 and CCSD(T), 2 runs (1 atoms): 27 to 31 s each on 16 vCPUs (AMD EPYC, Intel Xeon).", "all-electron runs of the pair at each distance in PySCF: a search of its configurations in r²SCAN, and then LDA, PBE0, ωB97M-V, Hartree–Fock, MP2 and CCSD(T) (2 atoms): 3,224 s on 32 vCPUs (Intel Xeon).", "a search of the pair's configurations, in all-electron Hartree–Fock in PySCF (2 atoms): 790 s on 16 vCPUs (AMD EPYC).", "all-electron r²SCAN single points without spin in PySCF, of the pair and its atoms (2 atoms): 97 s on 16 vCPUs (AMD EPYC)."]}